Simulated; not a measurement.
{"formula": "TmRh2Ge2", "space_group": "I4/mmm", "property": "electric field gradients and quadrupole couplings", "method": {"name": "r²SCAN", "program": "our DFT code", "known_error": "In our tests on 74 crystals, 83 quadrupole couplings of various elements lay typically 10% from the measured ones, and within 25% four times in five, though small ones can be far off."}, "notes": ["The gradients are for atoms at rest. Vzz is the tensor's principal value of largest size. A coupling is the size of eQVzz/h, for the isotope's tabulated quadrupole moment Q (Stone, IAEA, INDC(NDS)-0833, 2021).", "In our tests on five metals of lanthanides with 4f in the core, each relaxed in both codes, our DFT code's and VASP's gradients at atoms other than the lanthanide and Pt differed by up to a quarter, and small ones and their asymmetries by more.", "Any hyperfine field from the 4f moments of Tm is left out.", "The remaining notes are on the crystal's structure and ground state.", "Tm is calculated as trivalent, with its 4f electrons held in the core, so their moment and levels are left out. Its PAW file is pslibrary's, regenerated with an added f projector that was set by agreement with VASP."], "caution": "Some of these results are doubtful; see the notes after them.", "structure": {"cell": {"a": 4.087, "c": 10.222}, "sites": [["Tm", "2a", 0, 0, 0], ["Rh", "4d", 0, 0.5, 0.25], ["Ge", "4e", 0, 0, 0.3792]], "relaxed_in": "r²SCAN", "starting_structure": "a calculated one from the Materials Project"}, "values": {"sites": {"Tm": {"Vzz_1e21_V_per_m2": null}, "Rh": {"Vzz_1e21_V_per_m2": -1.55, "asymmetry": 0.0}, "Ge": {"Vzz_1e21_V_per_m2": 2.84, "asymmetry": 0.0, "Vzz_axis": "along c (towards a neighbouring Ge)", "isotope": "73Ge", "quadrupole_coupling_size_MHz": 13.5, "highest_NQR_line_MHz": 2.25}}}, "ground_state": {"method": "r²SCAN", "program": "our DFT code", "energy_above_hull_meV_per_atom": 9, "magnetic_order_without_4f_moments": "none"}, "notes_on_the_results": {"notes": ["In 10²¹ V/m², Vzz comes out as −7.75 (asymmetry 0.00) at Tm. That isn't given as a value, since the 4f electrons are frozen as a round shell, which leaves out their own gradient.", "By Löwdin's projections, Ge's p orbital along the axis of Vzz holds 0.91 electrons, and the two across it 1.03 each on average. These counts move charge from anions to cations, so they compare only between sites with like neighbours, and to about 0.03 electron. In our tests an imbalance of under 0.2 electron followed the gradient poorly.", "At Rh, a coarser mesh of k-points may change the gradient by up to a quarter, or by 0.04 × 10²¹ V/m² where it is small."]}, "run_times": {"this_property": ["Our DFT code, r²SCAN single point with electric field gradients, 2 runs (5 atoms): 18 s (2,304 k-points) and 30 s (4,608 k-points) on 4 vCPUs (AMD EPYC).", "Our DFT code, r²SCAN single point (5 atoms, 1,125 k-points): 13 s on 4 vCPUs (AMD EPYC).", "Together these used 4.1 vCPU-minutes."]}}